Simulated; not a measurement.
{"formula": "LaPd2ZnAl", "space_group": "I-4m2", "property": "orbital make-up of the electronic states", "method": {"name": "r²SCAN, with Löwdin's projections of the states", "program": "our DFT code", "known_error": "In our tests on 61 crystals, our DFT code and VASP agreed within 0.05 eV on a centre and 1 point on a share nine times in ten, but another choice of orbitals often changes a share by 10 to 60% of itself, and typically moves a centre by 0.1 eV, or by 0.3 for an early metal's d and 0.7 for a metal's p."}, "notes": ["Our DFT code projects the states on free atoms' orbitals, made orthogonal by Löwdin's method, and our own script averages over energy, so counts and shares are approximate.", "A shell's centre is the mean energy of the middle 80% of its filled states, over all its element's atoms, and its marks are the means around their 10% and 90% points. Its count includes its share of the bonds, so a formally empty shell has one too.", "In our tests against measurement (in arXiv:1505.05245 and arXiv:2007.11150), r²SCAN put the d states of Zn and Cd 1.6 to 3.2 eV too high.", "Energies are from the Fermi level, and states are counted down to −12 eV, or −17 for La 5d, Zn 3d and Al 3p. A shell may have gaps between its marks, so its centre is a mean and needn't be a level. Weight in a distant band can pull a mark far out, and the centre too.", "Densities of states are of both spins, and are converged to about 5%, except beside narrow peaks and in dips. Those at the Fermi level are averaged over about 0.1 eV, so beside a steep edge they take in its tail.", "The rest of the states lies in shells that aren't named, such as most elements' outer s, or in no orbital, as between the atoms. Most metals' empty p shells aren't projected on, so their neighbours' counts and shares take in part of that weight.", "The d shell of La is wide enough to take in part of the neighbours' states, so its weight in the filled states and at the Fermi level can be too high.", "The f shell of La is empty in the free atom, so its count is mixed in from other states, and its weight in the filled states and at the Fermi level depends much on the projection."], "structure": {"cell": {"a": 4.149, "c": 11.405}, "sites": [["La", "2a", 0, 0, 0], ["Pd", "4e", 0, 0, 0.3794], ["Zn", "2c", 0, 0.5, 0.25], ["Al", "2d", 0, 0.5, 0.75]], "relaxed_in": "r²SCAN", "starting_structure": "a calculated one from the Alexandria database"}, "values": {"filled_shells": {"La 5d": {"electrons_per_atom": 2.1, "centre_eV": -2.44, "lower_mark_eV": -5.5, "upper_mark_eV": -0.3}, "La 4f": {"electrons_per_atom": 0.2, "centre_eV": -1.98, "lower_mark_eV": -4.4, "upper_mark_eV": -0.2}, "Pd 4d": {"electrons_per_atom": 9.4, "centre_eV": -3.55, "lower_mark_eV": -4.8, "upper_mark_eV": -2.4}, "Zn 3d": {"electrons_per_atom": 10.0, "centre_eV": -7.45, "lower_mark_eV": -7.6, "upper_mark_eV": -7.0}, "Al 3p": {"electrons_per_atom": 2.3, "centre_eV": -3.09, "lower_mark_eV": -6.3, "upper_mark_eV": -0.4}}, "states_at_the_fermi_level_per_eV_per_atom": 0.51, "mean_states_per_eV_per_atom_in_ranges_from_the_fermi_level": {"−1.5 to 0 eV": 0.42, "−0.3 to 0 eV": 0.47, "0 to 0.3 eV": 0.61, "0 to 1.5 eV": 0.64}, "shares_at_the_fermi_level_percent": {"La 5d": 29, "Al 3p": 24, "Pd 4d": 14, "La 4f": 4, "the rest": 28}, "states_at_the_fermi_level_per_eV_per_atom_of_its_element": {"La 5d": 0.75, "La 4f": 0.11, "Pd 4d": 0.18, "Zn 3d": 0.008, "Al 3p": 0.62}}, "ground_state": {"method": "r²SCAN", "program": "our DFT code", "energy_above_hull_meV_per_atom": 48, "magnetic_order": "none"}, "notes_on_the_results": {"notes": ["Within 1.5 eV of the Fermi level the density of states, per eV and atom and averaged over about 0.1 eV, is highest (0.70) at +0.40 eV. Within 1.5 eV of the Fermi level it is lowest (0.30) at −1.30 eV."]}, "run_times": {"this_property": ["Our DFT code, r²SCAN single point with density of states (5 atoms, 9×9×9 k-mesh, 17×17×17 k-mesh for the density of states): 97 s on 4 vCPUs (Intel Xeon)."]}}